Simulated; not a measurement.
{"formula": "Hf2Pd3", "space_group": "Cmcm", "property": "plasma frequency and Fermi velocity", "method": {"name": "r²SCAN", "program": "The DFT code and BoltzTraP2 26.3.1", "known_error": "In our tests on 28 metals, its plasma frequencies missed the measured ones by 13% in the median and were mostly too high, most of all in the magnets Fe and FeSn, at 1.7 and 2.6 times the measured."}, "notes": ["BoltzTraP2 interpolated the bands from 1384 irreducible k-points. The sums over the Fermi surface are at 300 K, without spin–orbit coupling. The plasma frequency is Drude's, unscreened. All electrons are taken to have one mean free path λ, which isn't calculated. Correlations that make electrons heavier are left out."], "structure": {"cell": {"a": 14.784, "b": 4.858, "c": 4.841}, "sites": [["Hf", "8g", 0.11, 0.2433, 0.25], ["Pd", "4c", 0, 0.7265, 0.25], ["Pd", "8g", 0.1966, 0.7393, 0.25]], "relaxed_in": "r²SCAN", "starting_structure": "a calculated one from the Alexandria database"}, "values": {"plasma_frequency_eV": 3.89, "rms_fermi_velocity_1e5_m_per_s": 4.63, "resistivity_times_mean_free_path_1e-16_ohm_m2": 16.1, "lowest_plasma_frequency_eV": 3.29, "highest_plasma_frequency_eV": 4.16, "resistivity_times_mean_free_path_along_best_axis_1e-16_ohm_m2": 13.7, "resistivity_times_mean_free_path_along_worst_axis_1e-16_ohm_m2": 23.8}, "ground_state": {"method": "r²SCAN", "program": "dft", "energy_above_hull_meV_per_atom": 0, "magnetic_order": "none"}, "notes_on_the_results": {"notes": ["The plasma frequency is 4.16 eV along b, 4.15 along c and 3.29 along a, with a root mean square of 3.89. On their own k-mesh, these sums have 0.47 states per eV and atom at the Fermi level.", "The resistivity times λ is 13.7 × 10⁻¹⁶ Ω m² along c, 13.9 along b and 23.8 along a, with a harmonic mean of 16.1."]}, "run_times": {"this_property": ["r²SCAN single point with band energies, 8 runs (10 atoms, 280 k-points): from 10 s (bands at 84 k-points) to 24 s (bands at 692 k-points) on 16 vCPUs (AMD EPYC), summing to 2.5 min.", "BoltzTraP2, band interpolation and Boltzmann transport, 4 runs (10 atoms, 6 bands): from 3 s (216 irreducible k-points) to 11 s (1,384 irreducible k-points) on 4 vCPUs (AMD EPYC), summing to 22 s.", "Together these used 41 vCPU-minutes."]}}